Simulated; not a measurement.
{"step": "CH3CH2C(O)CHCHCHC* + O* → CH3CH2C(O)CHCCHC* + OH*", "face": "Ru(0001)", "about": "Part of a network of reactions for the thermal atomic layer deposition of Ru on itself. The slab was cut from the crystal at rev-vdW-DF2's lattice (a = 2.711, c = 4.276 Å), and is 6.4 Å thick, with its lowest 50% of atoms held. In rev-vdW-DF2's tests of this slab with Cl, CO and an adatom, a finer k-mesh than the energies' moved an energy of adsorption by up to 0.01 eV (0.5%), a wider cell (where the site was the same) by 0.01 eV (0.6%), and more held layers by 0.07 eV (3.3%), where the percentages are of those energies' mean size.", "method": "Plane-wave PAW DFT in our DFT code. rev-vdW-DF2 made the structures and vibrations, from starts that learned potentials proposed, and r²SCAN+rVV10, optB88-vdW and RPBE are single points on those structures. optB88-vdW is close kin to rev-vdW-DF2, so their agreement shows little, and RPBE has no dispersion, so it binds large fragments too weakly. A star marks what is adsorbed. Each fragment is alone in its cell on a clean face, where a film that grows is crowded and rough. Energies are electronic, with no zero-point energy unless they say so. The slab is Ru64, with its lowest 32 atoms held, in a cell of 1.02 nm² by 25 Å, with a dipole correction. Its k-mesh is 2×2 shifted for structures and 3×3 shifted for energies, which are extrapolated from a Gaussian smearing of 0.2 eV. Each energy had a search for lower electronic states. rev-vdW-DF2's also tested for a magnet, and the other methods have spin only where it found one. Wavenumbers are with the slab held still, so by the reduced mass the stretch of a bond to one of its atoms is too low, by up to about half where that atom is much the lighter. Reactants and products are each at their lowest found, and apart, from runs that aren't among those timed here. Atoms count as bonded within 1.22 times the sum of their covalent radii plus 0.1 Å, and hollows of different stacking aren't told apart.", "search": "The learned potential PET-MAD began 18 scans and 40 guesses with the bonds half made, and refined the lowest, which it also tried at 24 other places. Another learned potential climbed from 32 copies of the lowest tops. DFT tried 3 of the lowest paths, and a lower one may exist. Moves between sites and conformers are taken to be faster than the step. One calculator jumped between all these structures, which is the likely cause of any warning on its trajectory's energy.", "known_errors": ["Against 15 barriers of small molecules on Ru, Rh, Ir and NiAl, derived from measurements (three are those of functionals that match molecular beams, one of them RPBE), the mean absolute error was 0.41 eV (46% of the mean size) in rev-vdW-DF2, 0.50 (55%) in r²SCAN+rVV10, 0.35 (39%) in optB88-vdW and 0.16 (18%) in RPBE. On average rev-vdW-DF2 put the 7 from the gas 0.56 eV (77%) too low, the 5 splittings on the surface 0.29 eV (31%) too low and the 3 recombinations 0.28 eV (22%) too high. In rev-vdW-DF2, 29 differences between them of over 0.2 eV (0.87 on average) were 58% off, and 86% had the right sign. So rev-vdW-DF2 missed our pass mark (0.2 eV and 25%, with differences under 50% off and 85% right in sign). RPBE met it. Trends between faces are barely tested. No measured case had a halogen, a precursor or a large ligand, or was on Mo or a silicide.", "A random 162 steps were searched again on PET-MAD alone, about three times as hard and from another seed. In rev-vdW-DF2 its top was over 0.1 eV lower (about 14% of a typical barrier) in 24, and that much higher in 11. Only 10 of the lower ones were converged saddles that lead to the products, and those were at most 0.5 eV lower.", "As a test of the program alone, VASP made r²SCAN+rVV10 single points on the same structures for 1099 steps of smaller fragments without spin. Its barriers differed from our DFT code's by a mean 0.004 eV (0.6% of their mean size), and by at most 0.03."], "outcome": "The top is a saddle that was converged on DFT's forces, with a negative curvature along its mode. DFT relaxations from its two sides gave the structures before and after it. Those could stop at 0.05 eV/Å, so either may be a shelf and no true minimum.", "top_above_the_reactants_eV": {"rev-vdW-DF2": 1.54, "r²SCAN+rVV10": 1.62, "optB88-vdW": 1.59, "RPBE": 1.68, "range": "0.14 eV, 9% of their mean size (0.08 eV without RPBE)"}, "reaction_energy_eV": {"rev-vdW-DF2": 0.47, "r²SCAN+rVV10": 0.51, "optB88-vdW": 0.47, "RPBE": 0.49, "range": "0.04 eV, 8% of their mean size (0.04 eV without RPBE)", "signs": "agree"}, "rates": {"about": "By transition-state theory, at kT/h over the highest in free energy of the top and the two sides, with no tunnelling, diffusion or count of equivalent paths. Where two fragments meet, a constant is per site, and is to be multiplied by both coverages. The adsorbate's atoms vibrate harmonically on a rigid slab, with imaginary modes and those under 50 cm⁻¹ raised to that, which understates the entropy of what is loosely bound.", "°C": [200, 300, 400], "forward": {"rev-vdW-DF2_zero_point_change_to_the_top_eV": -0.14, "rev-vdW-DF2_prefactor_over_the_top_at_300_°C_per_s": "4.4e+12", "log10_rate_constant_per_s": {"rev-vdW-DF2": [-2.2, 0.4, 2.3], "r²SCAN+rVV10": [-3.1, -0.3, 1.7], "optB88-vdW": [-2.8, -0.1, 1.9], "RPBE": [-3.8, -0.8, 1.2], "range": [1.6, 1.2, 1.1], "range_without_RPBE": [0.9, 0.7, 0.6]}}, "backward": {"rev-vdW-DF2_zero_point_change_to_the_top_eV": -0.12, "rev-vdW-DF2_prefactor_over_the_top_at_300_°C_per_s": "2.4e+12", "log10_rate_constant_per_s": {"rev-vdW-DF2": [2.3, 4.1, 5.3], "r²SCAN+rVV10": [1.9, 3.7, 5.0], "optB88-vdW": [1.7, 3.6, 4.9], "RPBE": [1.0, 3.0, 4.4], "range": [1.3, 1.1, 0.9], "range_without_RPBE": [0.6, 0.5, 0.4]}}}, "in_rev-vdW-DF2": {"apart": {"CH3CH2C(O)CHCHCHC*": "C to 3 Ru; C to 1 Ru (×3); C to 2 Ru; O to 1 Ru", "O*": "O to 3 Ru", "CH3CH2C(O)CHCCHC*": "C to 3 Ru; C to 1 Ru (×2); C to 2 Ru; O to 1 Ru", "OH*": "O to 3 Ru"}, "along_the_path": {"before": {"eV_against_the_top_on_the_structures_mesh": -1.03, "parting_C4–H5_Å": 1.1, "forming_H5–O17_Å": 2.07, "bonded": "C to 3 Ru; C to 1 Ru (×3); O to 1 Ru; O to 3 Ru"}, "top": {"eV_against_the_top_on_the_structures_mesh": 0.0, "parting_C4–H5_Å": 1.47, "forming_H5–O17_Å": 1.24, "bonded": "C to 3 Ru; C to 1 Ru (×2); C to 2 Ru; H to 1 Ru; O to 1 Ru; O to 3 Ru"}, "after": {"eV_against_the_top_on_the_structures_mesh": -0.9, "parting_C4–H5_Å": 3.71, "forming_H5–O17_Å": 0.97, "bonded": "C to 3 Ru; C to 1 Ru (×3); C to 2 Ru; O to 1 Ru; O to 3 Ru"}}, "at_the_top": {"bonds_to_the_slab_Å": {"C1–Ru(s)": [1.99, 2.02, 2.09], "C2–Ru(s)": [2.17], "C4–Ru(s)": [2.25, 2.26], "H5–Ru(s)": [1.97], "C6–Ru(s)": [2.23], "O9–Ru(s)": [2.07], "O17–Ru(s)": [2.06, 2.1, 2.21]}, "own_bonds_Å": {"C1–C2": 1.43, "C2–C4": 1.45, "C4–C6": 1.47, "C6–C8": 1.43, "C8–O9": 1.32, "C8–C10": 1.51, "C10–C13": 1.52, "H5–O17": 1.24}, "bader_charge_e": -1.76, "bader_charges_e": {"C1": -0.48, "C2": -0.08, "C4": -0.35, "C6": -0.12, "C8": 0.63, "O9": -1.07, "C10": 0.03, "C13": 0.02, "O17": -0.93}, "work_function_eV": {"clean": 5.3, "with_it": 4.44}, "d_band_centre_of_the_bonded_atoms_when_clean_eV": -1.46, "largest_move_of_a_slab_atom_Å": 0.15, "wavenumbers_cm-1": "1467i 80 92 147 166 177 233 251 287 299 310 356 372 423 429 472 475 488 510 561 583 706 722 789 806 845 948 994 1022 1054 1071 1127 1138 1191 1211 1257 1261 1312 1344 1356 1374 1395 1415 1434 2576 2846 2931 2976 3019 3037 3072", "structure_Å": "C1 0.00 0.00 1.28; C2 1.09 -0.43 2.10; H3 1.00 -1.23 2.84; C4 2.40 0.13 1.79; H5 2.02 1.54 1.92; C6 3.66 -0.50 2.20; H7 4.42 0.15 2.65; C8 3.88 -1.91 2.29; O9 2.93 -2.80 2.07; C10 5.14 -2.47 2.89; H11 4.82 -3.12 3.73; H12 5.58 -3.23 2.17; C13 6.23 -1.51 3.34; H14 5.89 -0.86 4.15; H15 6.57 -0.86 2.50; H16 7.11 -2.06 3.68; O17 1.36 2.50 1.50; Ru(s) -1.37 -0.81 0.08; Ru(s) 1.42 -0.82 -0.01; Ru(s) 0.03 1.66 0.11; Ru(s) 2.80 1.57 0.11; Ru(s) 4.16 -0.75 0.04; Ru(s) 2.76 -3.12 0.03; Ru(s) 1.42 3.96 0.05"}}, "run_times": ["a search for a fragment's poses with the learned potential PET-MAD (80 atoms): 250 s on 16 vCPUs (AMD EPYC).", "a search for a step's saddles with the learned potential PET-MAD (81 atoms): 977 s on 16 vCPUs (AMD EPYC).", "rev-vdW-DF2 search for a saddle and its ends in our DFT code, with the learned potential PET-MAD choosing the steps (81 atoms): 627 s on 16 vCPUs (AMD EPYC).", "rev-vdW-DF2 relaxation of a slab in our DFT code (64 atoms): 29 s on 16 vCPUs (AMD EPYC).", "rev-vdW-DF2 single point on a slab in our DFT code, with a search for lower electronic states, 3 runs (64 to 81 atoms): 18 to 319 s each on 16 vCPUs (AMD EPYC).", "r²SCAN+rVV10 single point on a slab in our DFT code, with a search for lower electronic states, 2 runs (64 to 81 atoms): 115 to 138 s each on 16 vCPUs (AMD EPYC).", "optB88-vdW single point on a slab in our DFT code, with a search for lower electronic states, 2 runs (64 to 81 atoms): 35 to 48 s each on 16 vCPUs (AMD EPYC).", "RPBE single point on a slab in our DFT code, with a search for lower electronic states, 2 runs (64 to 81 atoms): 31 to 40 s each on 16 vCPUs (AMD EPYC).", "searches for saddles and their ends with a learned potential, and not DFT (81 atoms): 20 s on one shared H100.", "rev-vdW-DF2 force constants of an adsorbate by finite differences in our DFT code, 3 runs (81 atoms): 466 to 634 s each on 16 vCPUs (AMD EPYC)."]}